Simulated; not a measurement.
{"formula": "Li3PaTi2Te6", "space_group": "C2/m", "property": "electric field gradients and quadrupole couplings", "method": {"name": "r²SCAN+rVV10", "program": "dft", "known_error": "In our tests on 74 crystals, none a known magnet or with a U, 83 quadrupole couplings lay typically 10% from the measured ones, but small ones can be far off, and in four salts with nearly degenerate d orbitals Fe's Mössbauer splittings were mostly 1.6 to 3 times too large."}, "notes": ["The gradients are for atoms at rest. Vzz is the tensor's principal value of largest size. A coupling is the size of eQVzz/h, for the isotope's tabulated quadrupole moment Q (Stone, IAEA, INDC(NDS)-0833, 2021). A site's number counts its element's sites in the structure's order.", "Spin–orbit coupling is left out, which can move the gradients at and beside Pa and Te. In our tests it moved some heavy elements' by next to nothing, and Bi's in Bi₂Se₃ by over half.", "The gradients are those of the magnetic state, whose order, uneven filling of the orbitals or slight distortion can give a site a gradient or an asymmetry that the structure's symmetry forbids. Where it makes a site's atoms differ, the largest is given. An NQR line leaves out the hyperfine field of that order, which would split it.", "The remaining notes are on the crystal's structure and ground state.", "Few compounds of Pa have been made, so a missing competing phase is likelier than usual.", "A partly filled 5f shell has several states in r²SCAN, and a calculation can end in one that is up to 0.1 eV per atom above the lowest, with another gap and another ranking of the magnetic orders. In our tests, r²SCAN's volumes for metals with moments on uranium, plutonium or americium ran from 6% too small to 15% too large.", "The ground state's moments on protactinium are the spins alone, without the orbital moments that spin–orbit coupling brings. The real moments on protactinium, and their order, may be quite different, and in many such metals they vanish.", "DFT can miss strong correlation in the 5f bands of protactinium, so the real states at the Fermi level may be quite different.", "r²SCAN+rVV10 can give a metal moments that are too large, or that the real one lacks, and can choose the wrong order."], "caution": "Some of these results are doubtful; see the notes after them.", "values": {"sites": {"Li1": {"Vzz_1e21_V_per_m2": -0.04}, "Li2": {"Vzz_1e21_V_per_m2": 0.02}, "Pa": {"Vzz_1e21_V_per_m2": null}, "Ti": {"Vzz_1e21_V_per_m2": 3.4, "asymmetry": 0.23, "Vzz_axis": "at 76° to its shortest bond (to Te)", "isotope": "49Ti", "quadrupole_coupling_size_MHz": 20.3, "highest_NQR_line_MHz": 4.33}, "Te1": {"Vzz_1e21_V_per_m2": -10.4, "asymmetry": 0.15}, "Te2": {"Vzz_1e21_V_per_m2": -8.15, "asymmetry": 0.72}}}, "structure": {"cell": {"a": 7.057, "b": 12.199, "c": 7.448, "beta": 108.19}, "sites": [["Li", "2a", 0, 0, 0], ["Li", "4g", 0, 0.3457, 0], ["Pa", "2d", 0, 0.5, 0.5], ["Ti", "4h", 0, 0.1813, 0.5], ["Te", "4i", 0.2245, 0, 0.7363], ["Te", "8j", 0.2381, 0.1735, 0.2482]], "relaxed_in": "r²SCAN+rVV10", "starting_structure": "a calculated one from the Alexandria database"}, "ground_state": {"method": "r²SCAN+rVV10", "program": "dft", "energy_above_hull_meV_per_atom": 18, "magnetic_order": "antiferromagnetic", "kind_of_order_is_decided_in_this_method": false}, "notes_on_the_results": {"notes": ["In 10²¹ V/m², Vzz comes out as −6.19 (asymmetry 0.22) at Pa. That isn't given as a value, since the f shell may be partly filled, and this calculation can't be relied on for which of its orbitals are filled.", "At Li1, Li2, Te1 and Te2, a coarser mesh of k-points may change the gradient by up to a quarter, or by 0.04 × 10²¹ V/m² where it is small.", "At Li1 the asymmetry comes out as 0.21, and 7Li's coupling and highest NQR line as 0.035 and 0.018 MHz. Only Vzz is given as a value, and it shows only that the gradient is near zero, since in a metal so small a one may be mostly the k-mesh's noise.", "At Li2 the asymmetry comes out as 0.13, and 7Li's coupling and highest NQR line as 0.022 and 0.011 MHz. Only Vzz is given as a value, and it shows only that the gradient is near zero, since in a metal so small a one may be mostly the k-mesh's noise.", "The remaining notes are on the crystal's structure and ground state.", "The magnetic order is undecided, since the lowest states are too close to rank with confidence.", "The ground state's bands, in r²SCAN+rVV10, touch or overlap only slightly, and that functional can close a real gap."]}, "run_times": {"this_property": ["r²SCAN+rVV10 single point with electric field gradients, 2 runs (24 atoms, spin-polarised): 48 s (144 k-points) and 4.7 min (324 k-points) on 16 vCPUs."]}}